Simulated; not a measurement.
{"formula": "Mg2Cu2Ga3", "space_group": "C2/m", "property": "optical response and colour of a metal", "method": {"name": "r²SCAN", "program": "dft", "known_error": "In our tests on 21 metals, its reflectance near 633 nm missed the measured one by 4 percentage points in the median, but by 19 to 28 in copper, TiN and AuAl₂, and in an earlier test by 38 in VN."}, "notes": ["The spectrum is that of independent particles, without local fields or spin–orbit coupling. The free electrons' damping isn't calculated, but taken as 0.1 eV. The transitions between bands are smeared by 0.1 eV, and their lifetimes, which would smooth peaks and dips, are left out.", "A reflectance is a flat surface's at normal incidence, and the colour is that of its mirror reflection in daylight. They and ε are means over polarisations. The film is free-standing and has that mean ε, and the sunlight is AM1.5G. The sphere is far smaller than the wavelength, and a value for a range is a mean over photon energy. The dip is the lowest clear local minimum from 390 to 750 nm, and its place is only rough.", "r²SCAN puts the filled d bands of Cu too high, so any transitions from them begin too low, in a true metal by some tenths of an eV.", "The lowest plasmon is taken as the first energy at which ε₁ rises through zero with an ε₂ under 2, or under 5 if that zero is sharp. The strongest peak of energy loss can lie far higher. Over 8 eV ε₁ often grazes zero, so the plasmon can be many eV wide, and another zero could have counted. Its energy hasn't been tested against measurement."], "structure": {"cell": {"a": 9.453, "b": 4.035, "c": 6.556, "beta": 115.99}, "sites": [["Mg", "4i", 0.348, 0, 0.2126], ["Cu", "4i", 0.3702, 0, 0.7998], ["Ga", "2a", 0, 0, 0], ["Ga", "4i", 0.1242, 0, 0.4502]], "relaxed_in": "r²SCAN", "starting_structure": "a calculated one from the Alexandria database"}, "values": {"unscreened_plasma_energy_of_free_electrons_eV": 6.85, "least_unscreened_plasma_energy_over_polarisations_eV": 6.54, "polarisation_of_plasmon_and_onset": "none, as they are those of the mean ε", "lowest_plasmon_eV": 13.99, "interband_onset_eV": null, "reflectance_percent": {"450 nm": 66, "550 nm": 68, "633 nm": 70, "650 nm": 69}, "permittivity_at_633_nm": {"ε1": -14, "ε2": 29}, "dip_in_reflectance": {"wavelength_nm": 500, "reflectance_percent": 65}, "interband_ε2": {"0.5 eV": 47, "0.75 eV": 57, "1 eV": 44, "1.25 eV": 33, "1.5 eV": 27, "2 eV": 27, "3 eV": 16, "5 eV": 4.4}, "plasmonic_quality_−ε1/ε2_at_633_nm": 0.48, "colour_CIELAB": {"L*": 86, "a*": 1, "b*": 1, "C*": 2}, "sunlight_absorbed_by_an_opaque_piece_percent": 28, "daylight_through_a_10_nm_film_percent": 16, "width_of_hyperbolic_range_eV": 0.0, "absorption_of_a_small_sphere_in_water_um2_per_um3": {"400 to 700 nm": 11, "700 to 1350 nm": 3.5}, "mean_interband_ε2_from_800_to_2500_nm": 42}, "ground_state": {"method": "r²SCAN", "program": "dft", "energy_above_hull_meV_per_atom": 33, "magnetic_order": "none"}, "notes_on_the_results": {"notes": ["The free electrons' plasma energy is 6.85 eV (7.0 along b, 7.0 at 31° from c and 6.5 at 57° from a). With the transitions between bands, the lowest plasmon lies at 13.99 eV, where the mean ε₁ rises through zero and ε₂, with the free electrons' part, is 0.42.", "The mean ε₂ of the transitions between bands is already over 1 at 0.3 eV, the lowest energy that is looked at, so no onset is given. A clear window, in which it stays under 1 just above the plasmon, is looked for only where the plasmon lies under 5 eV.", "At 633 nm, depending on the polarisation, the reflectance runs from 68 to 72%, a contrast of 4 points.", "The absorption of a small sphere of it in water has no strong, clear peak between 0.5 and 5 eV, but rises to 95 μm² per μm³ by 5 eV. The sphere's plasmon needs ε₁ near −3.5 and a small ε₂."]}, "run_times": {"this_property": ["r²SCAN single point with independent-particle optics (7 atoms, 525 k-points, 85 bands, k·p interpolation between the k-points): 2.0 min on 4 vCPUs (AMD EPYC)."]}}